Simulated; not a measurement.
{"material": "rutile TiO₂ with 7 Sn for Ti in 8 formula units, with its cations in a quasi-random order, stress-free", "wanted": "its permittivity, soft modes and gap, as a capacitor's dielectric", "series": ["rutile TiO₂ with n times 1 Sn for Ti, with its cations in a quasi-random order, stress-free: the share changes", "rutile TiO₂ with 7 M for Ti in 8 formula units, with its cations in a quasi-random order, stress-free: M changes"], "method": "Plane-wave PAW DFT in VASP 6.6.1 (a patched build, r10), at 0 K and without spin, in a neutral periodic cell, TiSn₇O₁₆. It has a cutoff of 600 eV, mostly the GW potentials, a correction for Pulay stress, and 16 k-points, moved a quarter of a step off Γ. Its cations' order is the one in that cell whose pair correlations are nearest to a random alloy's. The learned potential PET-MAD searched for distortions from 34 shaken starts, and PBEsol relaxed its lowest minimum. Each functional relaxed the atoms and the lattice itself, and went on downhill wherever a vibration at Γ was unstable, alone or with a strain, whose stiffness was taken from the learned potential. So only distortions with this cell's period were tried. Force constants are by central differences: along all 69 directions in PBEsol, and along the soft and polar ones (8 in r²SCAN+rVV10 and 6 in the LDA) in the others, with PBEsol's between the rest. Optical permittivities and Born charges are by perturbation theory, which VASP doesn't have for meta-GGAs. So each permittivity that is labelled r²SCAN+rVV10 has that functional's structure and forces, but PBEsol's optical part and Born charges on that structure. For fields of 1 MV/cm, the atoms are relaxed at fixed strain under the field's forces on their zero-field Born charges, with the symmetry that the field leaves. Gaps are on a finer mesh through Γ. A hybrid's is for the r²SCAN+rVV10 structure, as PBEsol's gap there plus the hybrid's change from it on a coarse mesh. The dielectric-dependent hybrid is PBE0 with its share of exact exchange set to 1 over PBEsol's mean optical permittivity there.", "definitions": "Permittivities are relative and at fixed strain, for one domain with classical ions at 0 K, and have no part from moving walls, hopping defects or carriers. a, b and c are the conventional axes of the ideal rutile structure, as this cell deforms them. Where it shears them, values along a, b and c are along the three perpendicular directions that lie nearest to them. A mean is a third of the trace. A numerical range is for every force constant being 0.1 eV/Å² stiffer or softer, and a permittivity is given as over a value where a direction that carries a dipole is too flat to resolve. The permittivity between two fields is the change in electric displacement over the change in field, each applied to the relaxed cell. An axis's soft mode is the lowest transverse vibration that gives at least a tenth of the ions' permittivity along it, or else the one that gives most. Where several give about a tenth, a slight change in the forces can change which that is. A negative frequency is an imaginary one. A polar distortion is one that allows a polarisation which the ions on their ideal sites wouldn't, and may be only a dopant's off-centring. Shifts are from the nearest ideal sites, less the anions' mean shift. Their polarisation has no part from the electrons, and includes that of the atoms that move around a dopant or vacancy, which isn't ferroelectricity. Space groups hold within 0.012 Å, and coordinations are Hoppe's effective ones. A cell's framework is the bonds of the cations on Ti's sites, up to 1.3 times each one's mean length. The cell counts as its phase while it keeps most of the ideal framework's bonds, gains few others, and keeps roughly its shape, so it may be tilted, distorted, or rebuilt around a dopant.", "known_errors": ["Against measurements, where the first method is judged by marks that were set beforehand. In these checks alone, a cell with any polar distortion counts as having a 1/ε of 0, since none of the measured crystals is ferroelectric.", "1/ε of rutile, anatase, SnO₂ and GeO₂ at room temperature, in r²SCAN+rVV10, PBEsol and the LDA: 7 values are off by a mean 27%, 31% and 21%, or with signs −23%, −31% and −19% (mark 20%). That misses.", "1/ε of rutile, titanates and BaZrO₃ under 50 K, in r²SCAN+rVV10, PBEsol and the LDA: 6 values are off by a mean 32%, 49% and 31%, or with signs −27%, −49% and −2.7% (mark 20%). That misses.", "1/ε between undoped oxides or their axes, in r²SCAN+rVV10, PBEsol and the LDA: 20 changes are off by 23%, 24% and 26% of their mean size (mark 50%); the sign is right in 20, 20 and 20 of 20 (mark 80%). That passes. Scored again afterwards, with each polar cell's own permittivity: 20 changes are off by 24%, 26% and 26% of their mean size; the sign is right in 20, 19 and 20 of 20.", "1/ε with doping or alloying, in rutile, perovskites and MgO, where Al in rutile has only a sign, in r²SCAN+rVV10, PBEsol and the LDA: 7 changes are off by 132%, 122% and 136% of their mean size (mark 50%); the sign is right in 8, 5 and 7 of 10 (mark 80%). That misses. Scored again afterwards, with each polar cell's own permittivity: 7 changes are off by 62%, 72% and 63% of their mean size; the sign is right in 8, 6 and 7 of 10.", "SrTiO₃'s permittivity between ±1 MV/cm at room temperature, from a fit that is probably extrapolated, and which of two directions in rutile a field lowers more, in r²SCAN+rVV10, PBEsol and the LDA: 1 value is off by 39%, 54% and 17%, or with signs 39%, 54% and 17% (mark 30%); the sign is right in 1, 1 and 1 of 1 (mark 100%). That misses.", "Undoped oxides' soft modes at room temperature, in r²SCAN+rVV10, PBEsol and the LDA: 11 values are off by a mean 17%, 27% and 15%, or with signs −14%, −27% and −9% (mark 15%). That misses.", "Undoped oxides' lattice constants at room temperature, in r²SCAN+rVV10, PBEsol and the LDA: 12 values are off by a mean 0.2%, 0.3% and 1.2%, or with signs −0.2%, −0.3% and −1.2% (mark 0.5%). That passes.", "Undoped oxides' optical permittivity, which for the first method is PBEsol's on its structure, in r²SCAN+rVV10, PBEsol and the LDA: 7 values are off by a mean 15%, 16% and 15%, or with signs 15%, 16% and 15% (mark 10%). That misses.", "Undoped oxides' gaps, mostly optical ones, in HSE06, the dielectric-dependent hybrid, r²SCAN+rVV10, PBEsol and the LDA: 18 values are off by a mean 8%, 6%, 29%, 42% and 40%, or with signs −2.6%, 3.0%, −29%, −42% and −40% (mark 10%); 11 changes are off by 38%, 20%, 38%, 48% and 43% of their mean size (mark 50%); the sign is right in 10, 11, 10, 9 and 10 of 11 (mark 80%). That passes.", "Undoped rutile TiO₂ is much too soft here. Its permittivity in r²SCAN+rVV10 is about 270 along a and 440 along c, against a measured 90 and 167 at room temperature, and 115 and 251 at 4 K (Samara and Peercy). So it probably turns polar too readily with strain or dopants. In PBEsol even the stress-free crystal distorts, by its vibration at (½, ½, ¼), which the real one doesn't.", "A ferroelectric cell's permittivity is that of one frozen domain. So a dopant or strain that makes it more polar can lower it here, and yet raise it at room temperature, by bringing the Curie point nearer. No such permittivity has a check against measurements.", "A finer k-mesh moved a soft mode's force constant by up to 0.1 eV/Å² in rutile, anatase and SrTiO₃, which is about 3% of a permittivity of 100, and 30% of one of 1,000. Equivalent axes can differ by as much. Four cases were repeated whole on finer meshes, which moved their gaps by under 1%.", "In the first 63 repeats in Quantum ESPRESSO, with other potentials, PBEsol's 1/ε differed by a median 3%. Soft crystals differed more: KTaO₃'s permittivity was about 330 here and 2,500 there, and BaO's 109 and 75.", "A doped cell is one arrangement, and not an average over them. So the arrangement, and the cell's shape, can decide the sign of a change, and of a trend with the share.", "The learned potential slightly favours polar forms. Of the first 135 cells that were searched again from another seed, two ended lower, by 1 and 4 meV per formula unit. "], "static_permittivity_along_a_b_c": {"r²SCAN+rVV10": [17.1, 17.1, 13.8], "PBEsol": [19.1, 19.1, 14.5], "LDA": [17.5, 17.5, 13.8]}, "mean_static_permittivity": {"r²SCAN+rVV10": 16.0, "PBEsol": 17.5, "LDA": 16.3}, "principal_static_permittivities": {"r²SCAN+rVV10": [13.8, 16.0, 18.2], "PBEsol": [14.5, 18.1, 20.0], "LDA": [13.8, 16.8, 18.3]}, "optical_permittivity_along_a_b_c": {"PBEsol on the r²SCAN+rVV10 structure": [4.7, 4.7, 5.2], "PBEsol": [4.74, 4.74, 5.26], "LDA": [4.62, 4.62, 5.13]}, "along b (the most polarisable axis in PBEsol)": {"static_permittivity's_numerical_range": {"r²SCAN+rVV10": [16.9, 17.3], "PBEsol": [18.8, 19.3], "LDA": [17.3, 17.7]}, "permittivity_between_fields_of_±1_MV_per_cm": {"r²SCAN+rVV10": 17.1, "PBEsol": 19.1, "LDA": 17.5}, "polarisation_gained_in_each_field_uC_per_cm2": {"r²SCAN+rVV10": [1.42, 1.42], "PBEsol": [1.6, 1.6], "LDA": [1.46, 1.46]}, "energy_stored_in_each_field_J_per_cm3": {"r²SCAN+rVV10": [0.71, 0.71], "PBEsol": [0.81, 0.81], "LDA": [0.73, 0.73]}}, "soft_mode_along_a_b_c_per_cm": {"r²SCAN+rVV10": [237, 237, 407], "PBEsol": [199, 199, 392], "LDA": [205, 205, 407]}, "its_share_of_the_ions'_permittivity": {"r²SCAN+rVV10": [0.29, 0.29, 0.81], "PBEsol": [0.12, 0.12, 0.81], "LDA": [0.11, 0.11, 0.83]}, "the_cell's_lowest_and_highest_optical_vibration_per_cm": {"PBEsol": [92, 741]}, "gap_eV": {"r²SCAN+rVV10": 2.34, "PBEsol": 1.51, "LDA": 1.76, "HSE06": 3.46, "dielectric-dependent hybrid": 3.74}, "dielectric-dependent_hybrid's_share_of_exact_exchange": 0.206, "space_group": {"r²SCAN+rVV10": "Immm", "PBEsol": "Immm", "LDA": "Immm"}, "a_b_c_A": {"r²SCAN+rVV10": [4.728, 4.728, 3.172], "PBEsol": [4.748, 4.748, 3.181], "LDA": [4.704, 4.704, 3.161]}, "angles_deg": {"r²SCAN+rVV10": [90.0, 90.0, 90.1], "PBEsol": [90.0, 90.0, 90.1], "LDA": [90.0, 90.0, 90.1]}, "volume_per_formula_unit_A3": {"r²SCAN+rVV10": 35.46, "PBEsol": 35.85, "LDA": 34.97}, "mean_polar_shift_of_Ti_along_a_b_c_A": {"r²SCAN+rVV10": [0.0, 0.0, 0.0], "PBEsol": [0.0, 0.0, 0.0], "LDA": [0.0, 0.0, 0.0]}, "what_explains_them_in_r²SCAN+rVV10": {"by_element": {"Sn": {"mean_bond_A": 2.058, "shortest_bond_A": 2.034, "coordination": 6.0, "largest_shift_A": 0.03, "mean_PBEsol_born_charge_along_a_b_c_e": [4.22, 4.22, 4.66]}, "Ti": {"mean_bond_A": 1.981, "shortest_bond_A": 1.974, "coordination": 6.0, "largest_shift_A": 0.0, "mean_PBEsol_born_charge_along_a_b_c_e": [5.56, 5.56, 6.53]}, "O": {"largest_shift_A": 0.08, "mean_PBEsol_born_charge_along_a_b_c_e": [-2.19, -2.19, -2.45]}}, "framework's_bonds": {"ideal": 48, "lost": 0, "new": 0}, "valence_edge": {"over_the_mean_potential_at_the_oxygen_cores_eV": 122.55, "elements'_shares": {"O": 1.0}}, "conduction_edge": {"over_the_mean_potential_at_the_oxygen_cores_eV": 124.88, "elements'_shares": {"Sn": 0.51, "O": 0.46}}}, "changes": {"from": "rutile TiO₂, stress-free", "1000 over the mean static permittivity": {"r²SCAN+rVV10": 59.4, "PBEsol": 54.9, "LDA": 57.3, "methods_agree_on_the_sign": "yes"}, "the permittivity between fields of ±1 MV/cm along the most polarisable axis": {"r²SCAN+rVV10": -286.9, "PBEsol": -395.9, "LDA": -254.5, "methods_agree_on_the_sign": "yes"}, "the gap, in eV": {"r²SCAN+rVV10": 0.13, "PBEsol": -0.36, "LDA": -0.08, "HSE06": 0.06, "dielectric-dependent hybrid": 0.74, "methods_agree_on_the_sign": "no"}}, "r²SCAN+rVV10_structure": {"cell_A": [[4.726, 4.726, 0.0], [4.73, -4.73, 0.0], [-4.728, 0.002, -6.345]], "fractional_positions": {"Sn": "0.3743 0.8743 0.7486; 0.1257 0.6257 0.2514; 0.8736 0.3736 0.7471; 0.6264 0.1264 0.2529; 0.0026 0.0026 0.0052; 0.7500 0.7500 0.5000; 0.4974 0.4974 0.9948", "Ti": "0.2500 0.2500 0.5000", "O": "0.3688 0.1782 0.7375; 0.3688 0.5593 0.7375; 0.0544 0.7500 0.5000; 0.4456 0.7500 0.5000; 0.1312 0.3218 0.2625; 0.1312 0.9407 0.2625; 0.1942 0.4999 0.9998; 0.8760 0.0704 0.7520; 0.8760 0.6815 0.7520; 0.5485 0.2500 0.5000; 0.9515 0.2500 0.5000; 0.6240 0.4296 0.2480; 0.3058 0.0001 0.0002; 0.6945 0.0001 0.0002; 0.6240 0.8185 0.2480; 0.8055 0.4999 0.9998"}}, "run_times": ["a search with the learned potential PET-MAD, 6 runs (24 atoms): 56 to 75 s each on 16 vCPUs (AMD EPYC).", "PBEsol relaxation in VASP, 14 runs (24 atoms): 69 to 585 s each on 16 vCPUs (AMD EPYC, Intel Xeon).", "PBEsol forces on displaced atoms in VASP, 13 runs (24 atoms): 512 to 1,425 s each on 16 vCPUs (AMD EPYC, Intel Xeon).", "r²SCAN+rVV10 relaxation in VASP, 8 runs (24 atoms): 337 to 1,492 s each on 16 vCPUs (AMD EPYC, Intel Xeon).", "PBEsol permittivity and Born charges by perturbation theory in VASP, 5 runs (24 atoms): 1,168 to 2,165 s each on 16 vCPUs (AMD EPYC).", "r²SCAN+rVV10 forces on displaced atoms in VASP, 11 runs (24 atoms): 663 to 1,286 s each on 16 vCPUs (AMD EPYC, Intel Xeon).", "r²SCAN+rVV10 relaxation under constant forces in VASP (24 atoms): 930 s on 16 vCPUs (AMD EPYC).", "r²SCAN+rVV10 levels on a fine mesh in VASP (24 atoms): 1,071 s on 16 vCPUs (AMD EPYC).", "PBEsol relaxation under constant forces in VASP (24 atoms): 249 s on 16 vCPUs (AMD EPYC).", "PBEsol levels on a fine mesh in VASP, 7 runs (24 atoms): 184 to 316 s each on 16 vCPUs (AMD EPYC, Intel Xeon).", "LDA relaxation in VASP, 6 runs (24 atoms): 75 to 877 s each on 16 vCPUs (AMD EPYC).", "LDA forces on displaced atoms in VASP, 4 runs (24 atoms): 286 to 798 s each on 16 vCPUs (AMD EPYC, Intel Xeon).", "LDA permittivity and Born charges by perturbation theory in VASP (24 atoms): 1,916 s on 16 vCPUs (AMD EPYC).", "LDA relaxation under constant forces in VASP (24 atoms): 296 s on 16 vCPUs (AMD EPYC).", "LDA levels on a fine mesh in VASP (24 atoms): 256 s on 16 vCPUs (AMD EPYC).", "HSE06 single point in VASP, 6 runs (24 atoms): 569 to 1,043 s each on 32 vCPUs (AMD EPYC, Intel Xeon).", "dielectric-dependent hybrid single point in VASP (24 atoms): 1,015 s on 32 vCPUs (AMD EPYC)."]}